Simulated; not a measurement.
{"formula": "Ba3CuRu2O9", "space_group": "C2/m", "property": "band gap", "method": {"name": "HSE06, without phonons or spin–orbit coupling", "program": "dft", "known_error": "In our tests on 44 magnetic insulators of 3d metals, HSE06 missed the measured gap, mostly an edge of absorption, by 0.7 eV on average, and was usually too wide."}, "notes": ["Whether the gap is direct is judged in the zone of the magnetic cell, which is twice as large as the crystal's primitive cell and folds its bands.", "The remaining notes are on the crystal's structure and ground state.", "r²SCAN binds monovalent Cu in oxides too weakly against divalent Cu and the metal, by about 0.1 eV for each Cu atom in our test against measurement. So it makes Cu₂O unstable against CuO and Cu, though the real one is stable.", "r²SCAN can choose the wrong magnetic order, or give one to a crystal that really has none."], "caution": "Some of these results are doubtful; see the notes after them.", "structure": {"cell": {"a": 10.058, "b": 5.585, "c": 6.997, "beta": 93.29}, "sites": [["Ba", "2a", 0, 0, 0], ["Ba", "4i", 0.3321, 0, 0.6629], ["Cu", "2c", 0, 0, 0.5], ["Ru", "4i", 0.3374, 0, 0.1688], ["O", "2b", 0, 0.5, 0], ["O", "4e", 0.25, 0.25, 0], ["O", "4i", 0.1876, 0, 0.3176], ["O", "8j", 0.0784, 0.2526, 0.6729]], "relaxed_in": "r²SCAN", "starting_structure": "a calculated one from the Alexandria database"}, "values": {"band_gap_eV": 2.34, "gap_type": "indirect", "least_direct_gap_eV": 2.37}, "ground_state": {"method": "r²SCAN", "program": "dft", "energy_above_hull_meV_per_atom": 15, "band_gap_eV": 0.31, "magnetic_order": "antiferromagnetic", "kind_of_order_is_decided_in_this_method": false}, "notes_on_the_results": {"notes": ["HSE06 can hold up moments and open a false gap in a compound of a 4d or 5d metal that is really a metal, as many ruthenates and molybdates are.", "The remaining notes are on the crystal's structure and ground state.", "The crystal's relaxation began in space group P-3m1 with 15 atoms in the primitive cell, and didn't keep that symmetry.", "The crystal lies 15 meV per atom above another structure of this formula, one from the Materials Project in space group P2_1/m.", "The magnetic order is undecided, since the states that were compared may fill their orbitals differently.", "The ground state leaves out spin–orbit coupling, which is strong on Ru, and can change or remove the moments, and with them the order and any gap."]}, "run_times": {"this_property": ["HSE06 single point with band energies (30 atoms, 24 k-points, bands at 7 k-points, spin-polarised): 95 s on 16 vCPUs (AMD EPYC)."]}}